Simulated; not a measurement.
{"formula": "K2CdZnAs2", "space_group": "Ibam", "property": "relaxed structure and formation energy", "method": {"name": "r²SCAN+rVV10", "program": "dft"}, "notes": ["A learned potential took the relaxation's first steps, and DFT finished it. No distortion of lower symmetry was looked for, except any that an order of spins or orbitals brings, so the crystal may be unstable against one.", "The hull is built from a list of measured and predicted phases of these elements, in the same method. Most of those were relaxed by a learned potential and then loosely by DFT, which in a few left the potential's cell as it was.", "The formation energy is relative to bcc K, hcp Cd, hcp Zn and grey As.", "Our list of phases has no other structure of this formula, so none was compared."], "caution": "Some of these results are doubtful; see the notes after them.", "structure": {"cell": {"a": 6.263, "b": 15.532, "c": 6.245}, "sites": [["K", "8j", 0.2435, 0.1747, 0], ["Cd", "4a", 0, 0, 0.25], ["Zn", "4b", 0.5, 0, 0.25], ["As", "8j", 0.2287, 0.4011, 0]], "relaxed_in": "r²SCAN+rVV10", "before_relaxation": {"source": "a calculated one from the Alexandria database", "space_group": "Ibam", "cell": {"a": 6.36, "b": 15.878, "c": 6.342}, "sites": [["K", "8j", 0.2441, 0.1736, 0], ["Cd", "4a", 0, 0, 0.25], ["Zn", "4b", 0.5, 0, 0.25], ["As", "8j", 0.2287, 0.4014, 0]]}}, "values": {"formation_energy_eV_per_atom": -0.551, "energy_above_hull_meV_per_atom": 23, "cohesive_energy_eV_per_atom": 2.38, "band_gap_eV": 0.68, "gap_is_direct": false, "least_direct_gap_eV": 0.71, "density_g_per_cm3": 4.44, "volume_Å3_per_atom": 25.31, "magnetic_order": "none", "dimensions_of_bonding": 3, "is_polar": false, "nearest_neighbours_Å": {"Zn–As": 2.62, "Cd–As": 2.77, "K–As": 3.26}, "neighbours": {"K": "5 As at 3.26 to 3.52 Å, 2 Cd at 3.48 Å and 2 Zn at 3.52 Å", "Cd": "4 As at 2.77 Å, 2 Cd at 3.12 Å, 2 Zn at 3.13 Å and 4 K at 3.48 Å [CdAs₄ tetrahedron, angles 104 to 113°]", "Zn": "4 As at 2.62 Å, 2 Zn at 3.12 Å and 2 Cd at 3.13 Å [ZnAs₄ tetrahedron, angles 107 to 114°]", "As": "2 Zn at 2.62 Å, 2 Cd at 2.77 Å and 5 K at 3.26 to 3.52 Å"}, "shortest_distances_of_other_pairs_Å": {"K–K": 3.9}, "lowest_mixture_of_other_formulas": [{"formula": "KCdAs", "space_group": "P4/nmm", "share_of_atoms": 0.5, "formation_energy_eV_per_atom": -0.555, "structure_is_from": "the Materials Project"}, {"formula": "KZnAs", "space_group": "P6_3/mmc", "share_of_atoms": 0.5, "formation_energy_eV_per_atom": -0.592, "structure_is_from": "the Materials Project"}], "energy_above_that_mixture_meV_per_atom": 23}, "notes_on_the_results": {"notes": ["With a gap as narrow as this crystal's, r²SCAN+rVV10 can put the wrong valley lowest, as it does in Ge.", "Through its 4 As, Cd shares edges with 2 Cd and 2 Zn, and corners with 4 Zn. Through its 4 As, Zn shares edges with 2 Cd and 2 Zn, and corners with 4 Cd. That count leaves out K.", "No moments survive from a start with parallel spins.", "The band gap is indirect, from the zone-boundary point k = (0, 1, 0) to Γ. The least direct gap lies at Γ. Here k is in the reciprocal axes of the conventional cell.", "At its size, the gap in r²SCAN+rVV10 is typically 20 to 40% too narrow, by our tests, and can be under half the real one."], "on_the_method": {"known_error": "On compounds with a large volume per atom in our tests, it missed measured formation enthalpies by 0.06 eV per atom and volumes by 1.7% on average. Its competing phases and elements may have used any of our builds. Put on one zero, their energies agreed within 0.13 meV per atom in nine of ten, but about one magnetic run in fifty ended in another state."}}, "run_times": {"relaxation_and_ground_state": ["The learned potential PET-MAD, first guess at the structure, which DFT may not use (12 atoms): 14 s on 4 vCPUs (Intel Xeon).", "r²SCAN+rVV10 single point, 2 runs (12 atoms): 22 s (120 k-points) and 35 s (32 k-points, spin-polarised) on 4 vCPUs (Intel Xeon).", "r²SCAN+rVV10 single point (12 atoms, 192 k-points): 10 s on 16 vCPUs (Intel Xeon).", "r²SCAN+rVV10 relaxation (12 atoms, 64 k-points, 5 steps): 15 s on 16 vCPUs (Intel Xeon).", "r²SCAN+rVV10 single point with band energies (12 atoms, 75 k-points, bands at 93 k-points): 10 s on 16 vCPUs (Intel Xeon).", "r²SCAN+rVV10 single point with band energies (12 atoms, 75 k-points, bands at 8 k-points): 19 s on 4 vCPUs (Intel Xeon).", "Together these used 15 vCPU-minutes."]}}